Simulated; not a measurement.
{"formula": "Zn2(O2)F4", "space_group": "C2/m", "property": "magnetic ground state among collinear orders", "method": {"name": "r²SCAN+rVV10", "program": "dft", "known_error": "On insulators without a U in our tests, it told rightly whether a magnet has a net moment or is an antiferromagnet in 124 of 135, missed measured ordered moments by 0.4 μB on average, and gave an order to 9 of 22 that really have none. Its competing phases and elements may have used one too. Put on one zero, their energies agreed within 0.13 meV per atom in nine of ten, but about one magnetic run in fifty ended in another state."}, "notes": ["The moments are spins alone, and a site's is that within a sphere whose radius is about 0.4 of its atom's shortest bond.", "Where the moments lie on non-metals, the gap in r²SCAN+rVV10 can be far narrower than a hybrid functional's."], "caution": "Some of these results are doubtful; see the notes after them.", "values": {"magnetic_order": "antiferromagnetic", "kind_of_order_is_decided_in_this_method": true, "net_moment_μB_per_formula_unit": 0.0, "site_moments_μB": {"O": [0.57, -0.57]}, "list_of_orders": [{"order": "the ground state's order (spins opposed in all of the O–O pairs at 3.12 Å, none at 4.32 Å and half at 7.33 Å)", "energy_meV_per_magnetic_atom": -12.2}, {"order": "spins opposed in all of the O–O pairs at 3.12 Å, all at 4.32 Å and half at 7.33 Å", "energy_meV_per_magnetic_atom": -12.2}, {"order": "spins opposed in half of the O–O pairs at 3.12 Å, none at 4.32 Å and 1/4 at 7.33 Å", "energy_meV_per_magnetic_atom": -6.2}, {"order": "spins opposed in none of the O–O pairs at 3.12 Å, none at 4.32 Å and all at 7.33 Å", "energy_meV_per_magnetic_atom": 0.0}, {"order": "parallel spins", "energy_meV_per_magnetic_atom": 0}]}, "structure": {"cell": {"a": 14.759, "b": 3.101, "c": 5.385, "beta": 79.15}, "sites": [["Zn", "4i", 0.2478, 0, 0.2507], ["O", "4i", 0.0178, 0, 0.3896], ["F", "4i", 0.1838, 0, 0.6203], ["F", "4i", 0.3175, 0, 0.8847]], "relaxed_in": "r²SCAN+rVV10", "starting_structure": "a calculated one from the Alexandria database"}, "ground_state": {"method": "r²SCAN+rVV10", "program": "dft", "energy_above_hull_meV_per_atom": 93}, "notes_on_the_results": {"notes": ["By their coarse meshes of k-points, the list's energies can be several meV off.", "Spins are parallel out to 1.21 Å, and opposed in all of the O–O pairs at 3.10 Å and in all at 3.33 Å. The spins form alternating (110) layers, 3.0 Å apart.", "This is the lowest state found from 12 collinear starts. The list's distances and energies, per O, are from rougher runs with fewer k-points, on the structure relaxed from parallel spins. With the two compared states relaxed and with the full k-points, this state lies 12.5 meV per O below parallel spins. The list leaves out further states, from 0.0 up."]}}